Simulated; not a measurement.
{"step": "C2H4* → 2 CH2*", "face": "PtSi(011)", "about": "Part of a network of reactions for the thermal atomic layer deposition of PtSi on itself. The slab was cut from the crystal at rev-vdW-DF2's lattice (a = 5.657, b = 3.626, c = 5.967 Å), and is 8.2 Å thick, with its lowest 50% of atoms held and Si outermost. In rev-vdW-DF2 it had the lowest surface energy of 37 endings of 9 low-index faces that aren't polar, each in its smallest cell, at chemical potentials midway between those of the film's equilibria with its two neighbouring solids. In rev-vdW-DF2's tests of this slab with Cl, CO and an adatom, a finer k-mesh than the energies' moved an energy of adsorption by up to 0.02 eV (1.4%), and more held layers by 0.11 eV (9.7%), where the percentages are of those energies' mean size.", "method": "Plane-wave PAW DFT in our DFT code. rev-vdW-DF2 made the structures and vibrations, from starts that learned potentials proposed, and r²SCAN+rVV10, optB88-vdW and RPBE are single points on those structures. optB88-vdW is close kin to rev-vdW-DF2, so their agreement shows little, and RPBE has no dispersion, so it binds large fragments too weakly. A star marks what is adsorbed. Each fragment is alone in its cell on a clean face, where a film that grows is crowded and rough. Energies are electronic, with no zero-point energy unless they say so. The slab is Pt48Si48, with its lowest 48 atoms held, in a cell of 1.58 nm² by 22.5 Å, with a dipole correction. Its k-mesh is 2×2 shifted for structures and 2×2 shifted for energies, which are extrapolated from a Gaussian smearing of 0.2 eV. Each energy had a search for lower electronic states. rev-vdW-DF2's also tested for a magnet, and the other methods have spin only where it found one. Wavenumbers are with the slab held still, so by the reduced mass the stretch of a bond to one of its atoms is too low, by up to about half where that atom is much the lighter. Reactants and products are each at their lowest found, and apart, from runs that aren't among those timed here. Free molecules and solids were relaxed in rev-vdW-DF2 too, in cells and meshes of their own, and each method has one cutoff for them and the slab. Atoms count as bonded within 1.22 times the sum of their covalent radii plus 0.1 Å, and hollows of different stacking aren't told apart.", "search": "The learned potential PET-MAD began 18 scans and 40 guesses with the bonds half made, and refined the lowest, which it also tried at 24 other places. Another learned potential climbed from 32 copies of the lowest tops. DFT tried 1 of the lowest paths, and a lower one may exist. Moves between sites and conformers are taken to be faster than the step. One calculator jumped between all these structures, which is the likely cause of any warning on its trajectory's energy.", "known_errors": ["Against 15 barriers of small molecules on Ru, Rh, Ir and NiAl, derived from measurements (three are those of functionals that match molecular beams, one of them RPBE), the mean absolute error was 0.41 eV (46% of the mean size) in rev-vdW-DF2, 0.50 (55%) in r²SCAN+rVV10, 0.35 (39%) in optB88-vdW and 0.16 (18%) in RPBE. On average rev-vdW-DF2 put the 7 from the gas 0.56 eV (77%) too low, the 5 splittings on the surface 0.29 eV (31%) too low and the 3 recombinations 0.28 eV (22%) too high. In rev-vdW-DF2, 29 differences between them of over 0.2 eV (0.87 on average) were 58% off, and 86% had the right sign. So rev-vdW-DF2 missed our pass mark (0.2 eV and 25%, with differences under 50% off and 85% right in sign). RPBE met it. Trends between faces are barely tested. No measured case had a halogen, a precursor or a large ligand, or was on Mo or a silicide.", "A random 162 steps were searched again on PET-MAD alone, about three times as hard and from another seed. In rev-vdW-DF2 its top was over 0.1 eV lower (about 14% of a typical barrier) in 24, and that much higher in 11. Only 10 of the lower ones were converged saddles that lead to the products, and those were at most 0.5 eV lower.", "As a test of the program alone, VASP made r²SCAN+rVV10 single points on the same structures for 1099 steps of smaller fragments without spin. Its barriers differed from our DFT code's by a mean 0.004 eV (0.6% of their mean size), and by at most 0.03."], "outcome": "The top is a saddle that was converged on DFT's forces, with a negative curvature along its mode. DFT relaxations from its two sides gave the structures before and after it. Those could stop at 0.05 eV/Å, so either may be a shelf and no true minimum.", "top_above_the_reactants_eV": {"rev-vdW-DF2": 2.3, "r²SCAN+rVV10": 2.39, "optB88-vdW": 2.26, "RPBE": 2.34, "range": "0.13 eV, 6% of their mean size (0.13 eV without RPBE)"}, "top_above_the_free_molecule_eV": {"rev-vdW-DF2": 0.5, "r²SCAN+rVV10": 0.25, "optB88-vdW": 0.49, "RPBE": 1.02, "range": "0.77 eV, 136% of their mean size (0.25 eV without RPBE)", "signs": "agree"}, "reaction_energy_eV": {"rev-vdW-DF2": 1.33, "r²SCAN+rVV10": 1.36, "optB88-vdW": 1.36, "RPBE": 1.52, "range": "0.19 eV, 14% of their mean size (0.03 eV without RPBE)", "signs": "agree"}, "rates": {"about": "By transition-state theory, at kT/h over the highest in free energy of the top and the two sides, with no tunnelling, diffusion or count of equivalent paths. Where two fragments meet, a constant is per site, and is to be multiplied by both coverages. The adsorbate's atoms vibrate harmonically on a rigid slab, with imaginary modes and those under 50 cm⁻¹ raised to that, which understates the entropy of what is loosely bound.", "°C": [200, 300, 400], "forward": {"rev-vdW-DF2_zero_point_change_to_the_top_eV": -0.18, "rev-vdW-DF2_prefactor_over_the_top_at_300_°C_per_s": "8.6e+13", "log10_rate_constant_per_s": {"rev-vdW-DF2": [-8.9, -4.7, -1.8], "r²SCAN+rVV10": [-9.8, -5.5, -2.5], "optB88-vdW": [-8.3, -4.3, -1.5], "RPBE": [-9.2, -5.0, -2.1], "range": [1.5, 1.2, 1.0], "range_without_RPBE": [1.5, 1.2, 1.0]}}, "backward": {"rev-vdW-DF2_zero_point_change_to_the_top_eV": -0.1, "rev-vdW-DF2_prefactor_over_the_top_at_300_°C_per_s": "6.2e+13", "log10_rate_constant_per_s": {"rev-vdW-DF2": [4.3, 6.1, 7.3], "r²SCAN+rVV10": [3.7, 5.6, 6.9], "optB88-vdW": [5.1, 6.7, 7.9], "RPBE": [5.9, 7.4, 8.4], "range": [2.2, 1.8, 1.5], "range_without_RPBE": [1.4, 1.1, 1.0]}}, "from_the_gas": {"about": "Of an ideal gas that is trapped at every collision, and then either leaves or takes this step, on 15 sites a nm².", "collisions_per_site_and_s_at_10_Pa": [15000.0, 14000.0, 13000.0], "log10_chance_per_collision": {"rev-vdW-DF2": [-7.6, -6.7, -6.0], "r²SCAN+rVV10": [-4.9, -4.4, -4.0], "optB88-vdW": [-7.5, -6.5, -5.9], "RPBE": [-13.1, -11.2, -9.8], "range": [8.2, 6.8, 5.8], "range_without_RPBE": [2.7, 2.3, 2.0]}}}, "in_rev-vdW-DF2": {"apart": {"C2H4*": "C to 1 Si (×2)", "CH2*": "C to 1 Pt and 1 Si"}, "along_the_path": {"before": {"eV_against_the_top_on_the_structures_mesh": -2.28, "parting_C1–C4_Å": 1.57, "bonded": "C to 1 Si (×2)"}, "top": {"eV_against_the_top_on_the_structures_mesh": 0.0, "parting_C1–C4_Å": 2.93, "bonded": "C to 1 Si (×2)"}, "after": {"eV_against_the_top_on_the_structures_mesh": -1.01, "parting_C1–C4_Å": 4.34, "bonded": "C to 1 Pt and 1 Si (×2)"}}, "at_the_top": {"bonds_to_the_slab_Å": {"C1–Si(s)": [1.79], "C4–Si(s)": [1.81]}, "own_bonds_Å": {"C1–H2": 1.09, "C1–H3": 1.09, "C4–H5": 1.09, "C4–H6": 1.09}, "bader_charge_e": -1.5, "bader_charges_e": {"C1": -0.88, "H2": 0.06, "H3": 0.06, "C4": -0.87, "H5": 0.07, "H6": 0.07}, "work_function_eV": {"clean": 5.07, "with_it": 4.81}, "largest_move_of_a_slab_atom_Å": 0.09, "wavenumbers_cm-1": "282i 89 114 141 326 379 617 638 661 668 678 696 1314 1325 3026 3038 3126 3136", "structure_Å": "C1 0.00 0.00 1.73; H2 0.13 -0.88 2.37; H3 -0.28 0.92 2.24; C4 2.46 1.57 1.56; H5 1.79 1.81 2.38; H6 3.35 1.00 1.83; Si(s) -0.13 -0.16 -0.05; Si(s) 2.29 2.37 -0.06"}}, "notes": ["No barrier was sought between the gas and its adsorbed state."], "run_times": ["a search for a fragment's poses with the learned potential PET-MAD (102 atoms): 380 s on 16 vCPUs (Intel Xeon).", "a search for a step's saddles with the learned potential PET-MAD (102 atoms): 845 s on 16 vCPUs (AMD EPYC).", "rev-vdW-DF2 search for a saddle and its ends in our DFT code, with the learned potential PET-MAD choosing the steps (102 atoms): 533 s on 16 vCPUs (AMD EPYC).", "rev-vdW-DF2 relaxation of a slab in our DFT code (96 atoms): 43 s on 16 vCPUs (AMD EPYC).", "rev-vdW-DF2 single point on a slab in our DFT code, with a search for lower electronic states, 3 runs (96 to 102 atoms): 43 to 519 s each on 16 vCPUs (AMD EPYC).", "r²SCAN+rVV10 single point on a slab in our DFT code, with a search for lower electronic states, 2 runs (96 to 102 atoms): 136 to 204 s each on 16 vCPUs (AMD EPYC).", "optB88-vdW single point on a slab in our DFT code, with a search for lower electronic states, 2 runs (96 to 102 atoms): 48 to 54 s each on 16 vCPUs (AMD EPYC).", "RPBE single point on a slab in our DFT code, with a search for lower electronic states, 2 runs (96 to 102 atoms): 35 to 36 s each on 16 vCPUs (AMD EPYC).", "searches for saddles and their ends with a learned potential, and not DFT (102 atoms): 7 s on one shared H100.", "rev-vdW-DF2 force constants of an adsorbate by finite differences in our DFT code (102 atoms): 943 s on 16 vCPUs (Intel Xeon)."]}